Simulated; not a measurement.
{"formula": "Rb2CoCrS4", "space_group": "Fddd", "property": "magnetic ground state among collinear orders", "method": {"name": "r²SCAN+rVV10", "program": "dft", "known_error": "On insulators without a U in our tests, it told rightly whether a magnet has a net moment or is an antiferromagnet in 124 of 135, missed measured ordered moments by 0.4 μB on average, and gave an order to 9 of 22 that really have none. Its competing phases and elements may have used any of our builds. Put on one zero, their energies agreed within 0.13 meV per atom in nine of ten, but about one magnetic run in fifty ended in another state."}, "notes": ["The moments are spins alone, and a site's is that within a sphere whose radius is about 0.4 of its atom's shortest bond.", "r²SCAN's large moments can open a gap in a chalcogenide or pnictide of Fe, Co or Ni that is really a metal, as FeSe is, though a real gap may also be over twice as wide."], "caution": "Some of these results are doubtful; see the notes after them.", "structure": {"origin_choice": 2, "cell": {"a": 5.364, "b": 13.087, "c": 23.301}, "sites": [["Rb", "16g", 0.125, 0.125, 0.4469], ["Co", "8a", 0.125, 0.125, 0.125], ["Cr", "8b", 0.125, 0.125, 0.625], ["S", "32h", 0.1165, 0.2818, 0.9285]], "relaxed_in": "r²SCAN+rVV10", "starting_structure": "a calculated one from the Alexandria database"}, "values": {"magnetic_order": "ferrimagnetic", "kind_of_order_is_decided_in_this_method": false, "net_moment_μB_per_formula_unit": 1.0, "magnetisation_T": 0.057, "site_moments_μB": {"Co": 2.13, "Cr": -1.64, "S": 0.11}}, "ground_state": {"method": "r²SCAN+rVV10", "program": "dft", "energy_above_hull_meV_per_atom": 19}, "notes_on_the_results": {"notes": ["The magnetic order is undecided, since the lowest states are too close to rank with confidence. One of them has opposed spins and no net moment, and the values are for another. Spins are opposed in all of the Co–Cr pairs at 2.68 Å.", "This is the lowest state found from 20 collinear starts. Some spins of a parallel start turned over by themselves, so there is no relaxed parallel state to compare with."]}}